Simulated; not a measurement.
{"formula": "NaAg2PtCl8", "space_group": "P2/m", "property": "electric field gradients and quadrupole couplings", "method": {"name": "r²SCAN+rVV10", "program": "dft", "known_error": "In our tests on 74 crystals, none a known magnet or with a U, 83 quadrupole couplings lay typically 10% from the measured ones, but small ones can be far off, and in four salts with nearly degenerate d orbitals Fe's Mössbauer splittings were mostly 1.6 to 3 times too large."}, "notes": ["The gradients are for atoms at rest. Vzz is the tensor's principal value of largest size. A coupling is the size of eQVzz/h, for the isotope's tabulated quadrupole moment Q (Stone, IAEA, INDC(NDS)-0833, 2021). A site's number counts its element's sites in the structure's order.", "Spin–orbit coupling is left out, which can move the gradients at and beside Pt. In our tests it moved some heavy elements' by next to nothing, and Bi's in Bi₂Se₃ by over half.", "The gradients are those of the magnetic state, whose order, uneven filling of the orbitals or slight distortion can give a site a gradient or an asymmetry that the structure's symmetry forbids. Where it makes a site's atoms differ, the largest is given. An NQR line leaves out the hyperfine field of that order, which would split it.", "The remaining notes are on the crystal's structure and ground state.", "Without a U, r²SCAN+rVV10 can turn an insulating oxide or halide with moments into a metal.", "r²SCAN+rVV10 can give a metal moments that are too large, or that the real one lacks, and can choose the wrong order."], "caution": "Some of these results are doubtful; see the notes after them.", "values": {"sites": {"Na": {"Vzz_1e21_V_per_m2": 0.56, "asymmetry": 0.41, "isotope": "23Na", "quadrupole_coupling_size_MHz": 1.41, "highest_NQR_line_MHz": 0.727}, "Ag": {"Vzz_1e21_V_per_m2": -3.87, "asymmetry": 0.09}, "Pt": {"Vzz_1e21_V_per_m2": null}, "Cl1": {"Vzz_1e21_V_per_m2": 13.0, "asymmetry": 0.64, "Vzz_axis": "at 44° to its shortest bond (to Ag)", "isotope": "35Cl", "quadrupole_coupling_size_MHz": 25.6, "highest_NQR_line_MHz": 13.6}, "Cl2": {"Vzz_1e21_V_per_m2": 22.8, "asymmetry": 0.36, "Vzz_axis": "towards a neighbouring Pt", "isotope": "35Cl", "quadrupole_coupling_size_MHz": 45.1, "highest_NQR_line_MHz": 23.0}, "Cl3": {"Vzz_1e21_V_per_m2": 26.7, "asymmetry": 0.1, "Vzz_axis": "towards a neighbouring Pt", "isotope": "35Cl", "quadrupole_coupling_size_MHz": 52.8, "highest_NQR_line_MHz": 26.5}}}, "structure": {"cell": {"a": 6.058, "b": 7.619, "c": 6.583, "beta": 113.65}, "sites": [["Na", "1a", 0, 0, 0], ["Ag", "2k", 0, 0.2274, 0.5], ["Pt", "1b", 0, 0.5, 0], ["Cl", "2m", 0.2738, 0, 0.7517], ["Cl", "2n", 0.2123, 0.5, 0.7729], ["Cl", "4o", 0.2584, 0.2867, 0.2267]], "relaxed_in": "r²SCAN+rVV10", "starting_structure": "a calculated one from the Alexandria database"}, "ground_state": {"method": "r²SCAN+rVV10", "program": "dft", "energy_above_hull_meV_per_atom": 29, "magnetic_order": "antiferromagnetic"}, "notes_on_the_results": {"notes": ["In 10²¹ V/m², Vzz comes out as +4.86 (asymmetry 0.26) at Pt. That isn't given as a value, since it's what is left of large parts that cancel, on which our codes have disagreed.", "By Löwdin's projections, Cl1's p orbital along the axis of Vzz holds 1.69 electrons, and the two across it 1.91 each on average; Cl2's p orbital along the axis of Vzz holds 1.53 electrons, and the two across it 1.90 each on average; Cl3's p orbital along the axis of Vzz holds 1.52 electrons, and the two across it 1.95 each on average. These counts move charge from anions to cations, so they compare only between sites with like neighbours, and to about 0.03 electron. In our tests such counts followed large changes of a gradient, but not always those of about 10%.", "At Na and Ag, a coarser mesh of k-points may change the gradient by up to a quarter, or by 0.04 × 10²¹ V/m² where it is small.", "The remaining notes are on the crystal's structure and ground state.", "The ground state's Fermi level lies about 0.2 eV below a gap of about 1.1 eV, with 2 holes between them for every 24 atoms."]}, "run_times": {"this_property": ["r²SCAN+rVV10 single point with electric field gradients, 2 runs (24 atoms, spin-polarised): 68 s (200 k-points) and 3.3 min (360 k-points) on 16 vCPUs (Intel Xeon).", "r²SCAN+rVV10 single point (24 atoms, 192 k-points, spin-polarised): 1.7 min on 16 vCPUs (Intel Xeon).", "Together these used 98 vCPU-minutes."]}}